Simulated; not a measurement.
{"property": "adsorption energy", "adsorbate": "O", "adsorbate_name": "oxygen atom", "adsorbate_formula": "O", "surface": "bare rutile SnO₂(110)", "series": ["Adsorption of single atoms on bare rutile SnO₂(110), changing the element", "Adsorption of O on bare oxides, changing the oxide", "Adsorption of O on the bare (110) faces of rutile oxides, changing the metal", "Adsorption of O on rutile SnO₂(110), changing how the surface is ended"], "definition": "The energy of the slab with one adsorbate, less those of the relaxed clean slab and the free adsorbate, so that a negative one means binding. It has no zero-point, thermal or spin–orbit term.", "method": "Plane-wave PAW DFT, with a dipole correction and Gaussian smearing of 0.01 eV, extrapolated to none. r²SCAN+rVV10 relaxed the slabs at a cutoff of 570 eV with the Γ point. rev-vdW-DF2, RPBE-D3, HSE06-D3 and ωB97M-V are self-consistent single points on those structures, at 510 eV (570 for ωB97M-V). D3 is the dftd3 library's, with zero damping for RPBE and Becke–Johnson damping for HSE06. The free adsorbate is in a box, at Γ. The DFT code's cutoffs are the middle of a smooth edge, and its single points have its search for lower electronic states. The slab's runs have no spin, and that with the adsorbate was tested for a magnetic state.", "slab": "The slab was cut from the bulk crystal, with 4 trilayers, of which the lowest 2 are held. Its back is bare and relaxed. Its cell has 96 O and 48 Sn, and one adsorbate on one side, which is 0.78 per nm².", "search": "The learned potential PET-MAD with D3 proposed poses from 64 starts and 8 further moves. DFT took a few steps in 14 trials, starting with 0 or 2 unpaired electrons, and went on to relax 2. The search didn't look for reactions with the surface or for sites beneath it, which may lie lower. Starts were put in contact, so a barrier may lie between the gas and a structure here.", "known_errors": "Against 25 measured energies of small molecules on bare MgO, TiO₂ and ZnO, r²SCAN+rVV10 passed our check. It missed them by 0.12 eV on average (20% of their mean), always binding too strongly, and changes between like cases by 0.08 eV (23%). The other methods' errors in the energies were 9% in rev-vdW-DF2, 17% in RPBE-D3, 24% in HSE06-D3 and 19% in ωB97M-V. None of those adsorbates was a radical or a reactive fragment, so this case counts as unchecked. In 76 adsorptions of molecules on silicon and, less often, its oxide and nitride, mostly weak ones, the mean differences from our values corrected to CCSD(T) were 8% (0.05 eV) for r²SCAN+rVV10, 10% for rev-vdW-DF2, 12% for ωB97M-V, 15% for RPBE-D3 and 17% for HSE06-D3. In 70 random cases, two searches that were at least as thorough as this one differed by over 0.05 eV in five (by up to 1.2 eV, or about 50%), and in a sixth only one of them found a minimum with the molecule whole. So a lower structure is missed in a few per cent or more. In 25 cases, 1.3 to 2 times the area moved the energy by 0.02 eV on average (1%), and 0.19 at most. In 27 cases on nine crystalline faces, a slab half as thick again moved it by 0.01 eV on average (1%) and 0.08 at most, but on rutile TiO₂(110) the thickness moved it by up to 0.3 eV (12%).", "notes": ["Binding on this face changes with the number of layers. On the bare slab, split water is bound about 0.1 eV (6%) more weakly than with five or six."], "adsorption_energy_eV": {"r²SCAN+rVV10": -2.25, "rev-vdW-DF2": -2.6, "RPBE-D3": -2.22, "HSE06-D3": -2.0, "ωB97M-V": -2.12}, "the_same_from_half_of_O2_eV": {"r²SCAN+rVV10": 0.59, "rev-vdW-DF2": 0.48, "RPBE-D3": 0.68, "HSE06-D3": 0.71, "ωB97M-V": 0.55}, "in_r²SCAN+rVV10": {"geometry": {"about": "A bond here is a distance within 0.4 Å of the sum of two covalent radii, or 0.3 Å with H.", "binding": "It is bonded to 1 O and 1 Sn of the surface.", "bonds_to_the_surface": {"adsorbate O to surface Sn (which had bonds to 5 O)": {"ang": [2.1], "bond_index_ICOBI": [0.55]}, "adsorbate O to surface O (which had bonds to 2 Sn)": {"ang": [1.47], "bond_index_ICOBI": [0.97]}}, "height_of_its_lowest_O_over_the_outermost_O_ang": 0.34, "largest_move_in_the_slab_but_for_H_ang": {"O": 0.56}, "shortest_distance_to_its_periodic_images_ang": 11.71}, "parts_of_the_energy_eV": {"straining_the_slab": 1.01, "joining_the_two_in_those_shapes": -3.26}, "rVV10's_term_within_the_whole_eV": -0.13, "bader_charges_e": {"net_on_the_adsorbate's_atoms": -0.55, "at_its_closest_bonds_before_and_after": {"surface Sn (which had bonds to 5 O)": [2.53, 2.55], "surface O (which had bonds to 2 Sn)": [-1.22, -0.72]}}, "shift_of_the_vacuum_level_on_adsorption_eV": 0.07, "moments_muB": {"free_adsorbate": 2.0, "clean_slab": 0.0, "slab_with_the_adsorbate": 0.0, "of_which_on_the_adsorbate_by_hirshfeld": 0.0}, "vibrations": {"about": "Harmonic and unscaled. The slab is fixed but for atoms bonded to the adsorbate (unless 6.5 or more times as heavy as their partner), so some modes are partly the slab's. The zero-point change is with all of it fixed. The adsorbed list has only modes with over 12% of their kinetic energy on the adsorbate. Modes against the surface are rough, and those under 100 cm⁻¹ aren't listed.", "adsorbed_per_cm": [848], "change_of_zero_point_energy_on_adsorption_eV": 0.08}, "other_relaxed_structures": [{"binding": "It is bonded to 1 O and 2 Sn of the surface. Within the slab 2 Sn–O bonds opened and 1 Sn–O bond formed.", "closest_bonds": ["adsorbate O to surface Sn (which had bonds to 6 O), 2.16 Å", "adsorbate O to surface Sn (which had bonds to 6 O), 2.16 Å"], "energy_from_the_same_zero_eV": -2.25}], "structure": {"about": "In Å, from the slab's nearest atom, with z along the outward normal.", "cell_ang": [[11.709, 0.0, 0.0], [4.018, 10.997, 0.0], [0.0, 0.0, 30.0]], "adsorbate": ["O 0.81 -1.16 0.40"], "nearest_atoms_of_the_slab": ["O 0.00 0.00 0.00", "Sn 1.48 -2.12 -1.34", "O -0.59 -2.18 -1.66", "O 2.25 -0.20 -1.66", "Sn -1.69 -0.53 -1.23", "Sn 1.08 1.41 -1.23", "O 0.95 -4.14 -1.08", "O 3.56 -2.31 -1.08", "O -0.40 0.58 -2.50", "O -2.90 -1.42 0.05", "O 2.33 2.24 0.05"]}}, "orbital_levels_from_the_vacuum_eV": {"about": "A thin slab's edges differ from a thick crystal's, and may be those of either face. An empty level within 1.2 eV of the vacuum is left out.", "r²SCAN+rVV10": {"clean_slab_over_the_whole_zone": {"highest_filled": -7.83, "lowest_empty": -6.4}, "free_adsorbate": {"highest_filled": -7.89, "lowest_empty": -5.43}, "with_the_adsorbate_on_the_mesh": {"highest_filled": -7.6, "lowest_empty": -6.46, "shares_of_those_on_the_adsorbate": [0.64, 0.0]}}, "HSE06": {"clean_slab_over_the_whole_zone": {"highest_filled": -8.64, "lowest_empty": -6.22}, "free_adsorbate": {"highest_filled": -9.06, "lowest_empty": -4.72}, "with_the_adsorbate_on_the_mesh": {"highest_filled": -8.49, "lowest_empty": -6.27, "shares_of_those_on_the_adsorbate": [0.59, 0.0]}}}, "runs_below": "They are those on the slab with its adsorbate, and any that ran out of memory. The references' had like inputs, and are left out with their warnings. The first steps were stopped after six on purpose, which the DFT code can call a failure.", "run_times": ["search for poses with the learned potential PET-MAD-S 1.6.0 and D3 (145 atoms): 396 s on 16 vCPUs (Intel Xeon).", "r²SCAN+rVV10 first steps from several poses in the DFT code, 4 runs (145 atoms): 331 to 631 s each on 8 vCPUs (AMD EPYC).", "r²SCAN+rVV10 forces at displaced structures, for vibrations, in the DFT code (145 atoms): 504 s on 8 vCPUs (AMD EPYC).", "r²SCAN+rVV10 single point, 2 runs (145 atoms): 181 to 324 s each on 8 vCPUs (AMD EPYC).", "rev-vdW-DF2 and RPBE single points (145 atoms): 53 s on 8 vCPUs (AMD EPYC).", "HSE06 single point (145 atoms): 21 s on one H200.", "ωB97M-V single point (145 atoms): 23 s on one H200."]}